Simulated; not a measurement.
{"formula": "La2Pt4AgGa3", "space_group": "P-4m2", "property": "Bader charges", "method": {"name": "r²SCAN, with Bader's analysis of the density", "program": "our DFT code", "known_error": "In our tests on over 100 crystals, our DFT code's and VASP's mean charges of an element differed by 0.01 e in the median, and by about 0.3 e at most, in perchlorates, where our DFT code's match a calculation with all the electrons."}, "notes": ["Sites are numbered by element in the order of the structure's list, and are given only where an element's atoms differ by 0.05 e or more.", "A Bader charge is not an oxidation state: in a salt it's usually smaller, and in an alloy it also counts how the atoms share the space.", "Our own script averages the atoms' charges, and gives any maximum of the density on a bond between two like atoms of a non-metal or metalloid to those atoms.", "Electrons between the atoms, as in an electride, count as an atom's unless the density has a maximum there.", "The values leave out spin–orbit coupling."], "values": {"mean_charges_e": {"La": 1.67, "Pt": -1.12, "Ag": -0.13, "Ga": 0.42}, "charges_of_unlike_sites_e": {"Pt1": -0.92, "Pt2": -0.93, "Pt3": -1.31, "Ga1": 0.33, "Ga2": 0.46}, "mean_basin_volumes_Å3": {"La": 20.9, "Pt": 23.5, "Ag": 18.6, "Ga": 14.4}}, "structure": {"cell": {"a": 4.167, "c": 11.368}, "sites": [["La", "2g", 0, 0.5, 0.252], ["Pt", "1a", 0, 0, 0], ["Pt", "1b", 0.5, 0.5, 0], ["Pt", "2g", 0, 0.5, 0.6545], ["Ag", "1c", 0.5, 0.5, 0.5], ["Ga", "1d", 0, 0, 0.5], ["Ga", "2g", 0, 0.5, 0.8745]], "relaxed_in": "r²SCAN", "starting_structure": "a calculated one from the Alexandria database"}, "ground_state": {"method": "r²SCAN", "program": "our DFT code", "energy_above_hull_meV_per_atom": 33, "magnetic_order": "none"}, "run_times": {"this_property": ["Our DFT code, r²SCAN single point with Bader charges (10 atoms, 432 k-points): 2.2 min on 4 vCPUs (Intel Xeon)."]}}